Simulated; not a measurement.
{"formula": "Ti8C3ON4", "space_group": "R-3m", "property": "orbital make-up of the electronic states", "method": {"name": "r²SCAN, with Löwdin's projections of the states", "program": "our DFT code", "known_error": "In our tests on 61 crystals, our DFT code and VASP agreed within 0.05 eV on a centre and 1 point on a share nine times in ten, but another choice of orbitals often changes a share by 10 to 60% of itself, and typically moves a centre by 0.1 eV, or by 0.3 for an early metal's d and 0.7 for a metal's p."}, "notes": ["Our DFT code projects the states on free atoms' orbitals, made orthogonal by Löwdin's method, and our own script averages over energy, so counts and shares are approximate.", "A shell's centre is the mean energy of the middle 80% of its filled states, over all its element's atoms, and its marks are the means around their 10% and 90% points. Its count includes its share of the bonds, so a formally empty shell has one too.", "What a shell has below the lowest energy that is counted, as in the 2s bands of N, O and F, is left out, so its count can be short.", "Energies are from the Fermi level, and states are counted down to −12 eV. A shell may have gaps between its marks, so its centre is a mean and needn't be a level. Weight in a distant band can pull a mark far out, and the centre too.", "Densities of states are of both spins, and are converged to about 5%, except beside narrow peaks and in dips. Those at the Fermi level are averaged over about 0.1 eV, so beside a steep edge they take in its tail.", "The rest of the states lies in shells that aren't named, such as most elements' outer s, or in no orbital, as between the atoms. Most metals' empty p shells aren't projected on, so their neighbours' counts and shares take in part of that weight."], "structure": {"cell": {"a": 6.047, "c": 14.774}, "sites": [["Ti", "6c", 0, 0, 0.2498], ["Ti", "18h", 0.1608, 0.8392, 0.0823], ["C", "9d", 0.5, 0, 0.5], ["O", "3b", 0, 0, 0.5], ["N", "3a", 0, 0, 0], ["N", "9e", 0.5, 0, 0]], "relaxed_in": "r²SCAN", "starting_structure": "a calculated one from the Alexandria database"}, "values": {"filled_shells": {"Ti 3d": {"electrons_per_atom": 2.6, "centre_eV": -3.88, "lower_mark_eV": -7.5, "upper_mark_eV": -0.5}, "C 2p": {"electrons_per_atom": 3.4, "centre_eV": -3.86, "lower_mark_eV": -5.9, "upper_mark_eV": -2.3}, "O 2p": {"electrons_per_atom": 5.0, "centre_eV": -6.81, "lower_mark_eV": -7.6, "upper_mark_eV": -4.6}, "N 2p": {"electrons_per_atom": 4.2, "centre_eV": -5.31, "lower_mark_eV": -6.8, "upper_mark_eV": -3.3}}, "states_at_the_fermi_level_per_eV_per_atom": 0.34, "mean_states_per_eV_per_atom_in_ranges_from_the_fermi_level": {"−1.5 to 0 eV": 0.23, "−0.3 to 0 eV": 0.33, "0 to 0.3 eV": 0.33, "0 to 1.5 eV": 0.53}, "shares_at_the_fermi_level_percent": {"Ti 3d": 85, "N 2p": 7, "C 2p": 5, "O 2p": 2, "the rest": 2}, "states_at_the_fermi_level_per_eV_per_atom_of_its_element": {"Ti 3d": 0.57, "C 2p": 0.089, "O 2p": 0.094, "N 2p": 0.089}}, "ground_state": {"method": "r²SCAN", "program": "our DFT code", "energy_above_hull_meV_per_atom": 15, "magnetic_order": "none"}, "notes_on_the_results": {"notes": ["Within 1.5 eV of the Fermi level the density of states, per eV and atom and averaged over about 0.1 eV, is highest (0.90) at the upper end of that range. Within 1.5 eV of the Fermi level it is lowest (0.12) at the lower end of that range."]}, "run_times": {"this_property": ["Our DFT code, r²SCAN single point with density of states (16 atoms, 7×7×7 k-mesh, 13×13×13 k-mesh for the density of states): 20 s on 16 vCPUs (AMD EPYC)."]}}